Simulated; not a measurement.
{"formula": "Ag2CdSiSe3S", "space_group": "Cm", "property": "effective masses", "method": {"name": "r²SCAN+rVV10 without spin–orbit coupling or phonons, as the bare bands' conductivity masses, averaged over each edge's carriers at 300 K", "program": "The DFT code and BoltzTraP2 26.3.1"}, "notes": ["A carrier's mass is the harmonic mean over directions.", "The distance to the next band is the least at one k-point, among the states within 0.1 eV of the edge.", "Coordinates of k are in the reciprocal axes of the conventional cell.", "The remaining notes are on the crystal's structure and ground state.", "r²SCAN+rVV10 puts Cu's and Ag's filled d levels too high, so such a compound's gap is typically 0.6 to 1.1 eV too narrow, and can close."], "caution": "Some of these results are doubtful; see the notes after them.", "structure": {"cell": {"a": 8.05, "b": 8.15, "c": 7.134, "beta": 123.7}, "sites": [["Ag", "4b", 0, 0.2306, 0], ["Cd", "2a", 0.5129, 0, 0.4841], ["Si", "2a", 1.0122, 0, 0.4836], ["Se", "2a", 0.671, 0, 0.2409], ["Se", "4b", 0.1158, 0.222, 0.7178], ["S", "2a", 0.1263, 0, 0.2756]], "relaxed_in": "r²SCAN+rVV10", "starting_structure": "a calculated one from the Open Quantum Materials Database"}, "values": {"electron_mass_mₑ": 0.16, "electron_masses_by_direction_mₑ": {"along b": 0.14, "at 15° from the normal to the bc plane": 0.15, "at 15° from c": 0.19}, "electron_density_of_states_mass_mₑ": 0.15, "effective_density_of_conduction_states_at_300_K_per_cm3": 1.5e+18, "conduction_bottom_at": "Γ", "distance_to_the_next_conduction_band_eV": 1.58, "hole_mass_mₑ": 0.88, "hole_masses_by_direction_mₑ": {"at 5° from a": 0.47, "along b": 0.87, "at 5° from the normal to the ab plane": 8.1}, "hole_density_of_states_mass_mₑ": 1.5, "effective_density_of_valence_states_at_300_K_per_cm3": 4.6e+19, "valence_top_at": "zone-boundary point k = (1, 0, −0.5)", "distance_to_the_next_valence_band_eV": 0.4}, "ground_state": {"method": "r²SCAN+rVV10", "program": "dft", "energy_above_hull_meV_per_atom": 43, "magnetic_order": "none"}, "notes_on_the_results": {"notes": ["The gap of these bands, 0.89 eV, is well under HSE06's with spin–orbit coupling, 1.50, so a light band's mass is probably too light."], "on_the_method": {"known_error": "These bands' gap is far from HSE06's, which our tests don't cover, and a light band's mass can then be off by a factor of two or more."}}, "run_times": {"this_property": ["r²SCAN+rVV10 single point with band energies, 5 runs (8 atoms, 128 k-points): from 13 s (bands at 72 k-points) to 30 s (bands at 320 k-points) on 16 vCPUs (AMD EPYC), summing to 1.8 min.", "r²SCAN+rVV10 single point with band energies (8 atoms, 128 k-points, bands at 35 k-points): 27 s on 4 vCPUs (AMD EPYC).", "BoltzTraP2, band interpolation and Boltzmann transport (8 atoms, 3 bands, 612 irreducible k-points): 34 s on 4 vCPUs (AMD EPYC).", "Together these used 33 vCPU-minutes."]}}